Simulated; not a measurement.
{"formula": "NaZnAsO4", "space_group": "P6_3", "property": "Bader charges", "method": {"name": "r²SCAN, with Bader's analysis of the density", "program": "our DFT code", "known_error": "In our tests on over 100 crystals, our DFT code's and VASP's mean charges of an element differed by 0.01 e in the median, and by about 0.3 e at most, in perchlorates, where our DFT code's match a calculation with all the electrons."}, "notes": ["A Bader charge is not an oxidation state: in a salt it's usually smaller, and in an alloy it also counts how the atoms share the space.", "Our own script averages the atoms' charges, and gives any maximum of the density on a bond between two like atoms of a non-metal or metalloid to those atoms.", "The remaining notes are on the crystal's structure and ground state.", "The gap in r²SCAN is typically 20 to 30% too narrow, by our tests."], "values": {"mean_charges_e": {"Na": 0.9, "Zn": 1.35, "As": 2.82, "O": -1.27}, "mean_basin_volumes_Å3": {"Na": 9.0, "Zn": 11.0, "As": 7.7, "O": 16.9}}, "structure": {"cell": {"a": 8.976, "c": 8.203}, "sites": [["Na", "2a", 0, 0, 0], ["Na", "2b", "1/3", "2/3", 0.0116], ["Na", "2b", "1/3", "2/3", 0.4271], ["Zn", "6c", 0.0154, 0.3392, 0.3058], ["As", "6c", 0.028, 0.3417, 0.6993], ["O", "6c", 0.0969, 0.8749, 0.2059], ["O", "6c", 0.0996, 0.5703, 0.2213], ["O", "6c", 0.1317, 0.3957, 0.5188], ["O", "6c", 0.1836, 0.412, 0.844]], "relaxed_in": "r²SCAN", "starting_structure": "a calculated one from the Materials Project"}, "ground_state": {"method": "r²SCAN", "program": "our DFT code", "energy_above_hull_meV_per_atom": 0, "magnetic_order": "none"}, "run_times": {"this_property": ["Our DFT code, r²SCAN single point with Bader charges (42 atoms, 5×5×5 k-mesh): 20 s on 16 vCPUs (AMD EPYC)."]}}